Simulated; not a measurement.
{"formula": "EuCd2P2", "space_group": "P-3m1", "property": "relaxed structure and ground state", "method": {"name": "r²SCAN", "program": "VASP 6.6.1", "in_general": "The crystal is relaxed with density functional theory in VASP, a plane-wave PAW code, using r²SCAN, a meta-GGA functional, with spin. DFT starts from a learned potential's guess (PET-MAD or PET-OMat) where that lies near the starting structure, and from the starting structure too where the guess goes far. A few collinear magnetic orders are tried wherever a moment survives, and the relaxation keeps the starting symmetry unless such an order lowers it. All this is at 0 K, for perfectly ordered crystals, without zero-point energy, spin–orbit coupling, a Hubbard U or long-range dispersion forces. VASP gives the energies, forces and stresses, and our own optimiser moves the atoms and the cell, with the stress corrected for the finite cutoff.", "caveats": ["r²SCAN can make the volume of a compound of divalent Eu 5% too small. It also binds trivalent Eu too weakly, by about 0.6 eV for each Eu atom beyond its usual error, in our test against measurement."]}, "notes": ["r²SCAN can make the volume of a compound of divalent Eu 5% too small. It also binds trivalent Eu too weakly, by about 0.6 eV for each Eu atom beyond its usual error, in our test against measurement."], "caution": "Some of these results are doubtful; see the notes after them.", "values": {"volume_Å3_per_atom": 23.07, "density_g_per_cm3": 6.32, "formation_energy_eV_per_atom": -0.758, "cohesive_energy_eV_per_atom": 2.99, "band_gap_eV": 0.0, "magnetic_order": "ferromagnetic", "net_spin_moment_μB_per_formula_unit": 7.0, "largest_atomic_spin_moment_μB": 6.82}, "structure": {"cell": {"a": 4.332, "c": 7.096}, "sites": [["Eu", "1a", 0, 0, 0], ["Cd", "2d", "1/3", "2/3", 0.3614], ["P", "2d", "1/3", "2/3", 0.7532]], "relaxed_in": "r²SCAN", "starting_structure": "a calculated one from the Materials Project", "before_relaxation": {"space_group": "P-3m1", "cell": {"a": 4.34, "c": 7.133}, "sites": [["Eu", "1a", 0, 0, 0], ["Cd", "2d", "1/3", "2/3", 0.3616], ["P", "2d", "1/3", "2/3", 0.753]]}}, "notes_on_the_results": {"notes": ["Relaxed EuCd₂P₂: space group P-3m1, 5 atoms in the primitive cell, 23.07 Å³ per atom, 6.32 g/cm³", "Neighbours: Eu has 6 P at 3.05 Å and 6 Cd at 3.58 Å [EuP₆ octahedron]. Cd has 4 P (3 at 2.63 and 1 at 2.78 Å), 3 Cd at 3.18 Å and 3 Eu at 3.58 Å [CdP₄ tetrahedron]. P has 4 Cd (3 at 2.63 and 1 at 2.78 Å) and 3 Eu at 3.05 Å.", "Formation energy: −0.758 eV per atom, from distorted bcc Eu (space group Cmme, antiferromagnetic in r²SCAN), hcp Cd (space group P6_3/mmc) and black P (space group Cmce; measured enthalpies usually start from red P or else from white P, which lies higher).", "Magnetism: undecided, since the lowest states are too close to rank with confidence. One has opposed spins and no net moment, and the results here are for another, which is ferromagnetic, with a net moment of 7.00 μB per formula unit (μ₀M = 0.707 T). The moments within atomic spheres, whose radii are about 0.4 of each atom's shortest bond and so grow with it, are Eu 6.82 μB.", "This is the lowest state found from five collinear starts. On the structure relaxed from parallel spins, rougher runs with fewer k-points give the states these energies in meV per Eu, by the share of Eu–Eu pairs that are opposed: parallel, 0; none at 4.33 Å and all at 7.10 Å, +2.3; 2/3 at 4.33 Å and half at 7.10 Å, +12.9; 2/3 at 4.33 Å and all at 7.10 Å, +13.2. With the full k-points, and relaxed only where that promised a gain, the best other state lies 2.1 meV per Eu higher. The list leaves out further states, from +13.8 up.", "Band gap (r²SCAN): none, or under 0.05 eV, as the valence and conduction bands touch or nearly do. The density of states at the Fermi level, averaged over about 0.1 eV, is 0.04 per eV per atom. Its spin polarisation is 99%, in favour of the majority spin. It is a half-metal: the minority spin has a gap of 1.41 eV, with the Fermi level 1.28 eV above the gap's lower edge. But r²SCAN puts europium's filled 4f states too high, which often closes a gap, and makes what is said of the two spins unreliable. The electrons here nearly fill whole bands, so the real crystal may well be a semiconductor."], "on_the_method": {"caveats": ["The density of states at the Fermi level, averaged over about 0.1 eV, is 0.04 per eV per atom. Its spin polarisation is 99%, in favour of the majority spin. It is a half-metal: the minority spin has a gap of 1.41 eV, with the Fermi level 1.28 eV above the gap's lower edge. But r²SCAN puts europium's filled 4f states too high, which often closes a gap, and makes what is said of the two spins unreliable."]}}, "run_times": {"this_calculation": ["VASP, r²SCAN single point, 6 runs (spin-polarised): from 59 s (5 atoms, 75 k-points, light settings) to 5.8 min (10 atoms, 144 k-points, light settings) on 4 vCPUs (AMD EPYC), summing to 19 min.", "VASP, r²SCAN single point, 4 runs (spin-polarised): from 4.0 min (10 atoms, 144 k-points, light settings) to 32 min (20 atoms, 128 k-points, light settings) on 16 vCPUs (AMD EPYC), summing to 47 min.", "The learned potential PET-OMat, finite-difference Hessian to precondition DFT's relaxation (5 atoms): 8 s on 4 vCPUs (AMD EPYC).", "VASP, r²SCAN relaxation (5 atoms, 240 k-points, spin-polarised, 3 steps): 3.8 min on 16 vCPUs (AMD EPYC).", "VASP, r²SCAN single point with band energies (5 atoms, 450 k-points, bands at 488 k-points, spin-polarised): 12 min on 16 vCPUs (AMD EPYC).", "Together these used 18 vCPU-hours."]}}